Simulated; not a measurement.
{"material": "VCoSi on 6H-SiC(0001)", "family": "contacts to silicon carbide", "design": {"semiconductor": "6H-SiC", "face": "(0001)", "contact": "VCoSi"}, "name": "VCoSi on 6H-SiC(0001)", "semiconductor": "6H-SiC", "semiconductor_face": "(0001)", "contact": "VCoSi", "contact_structure": "relaxed from COD 8102916", "contact_space_group": "Pnma", "spin": "none, so any magnetic order is left out", "terminating_element": null, "segregated_element": null, "method": "Periodic cells of alternating semiconductor and contact, each with two interfaces and its own orientation of the contact, which takes the strain. The learned potential PET-MAD chose each cell's endings and arrangement. Our DFT code then relaxed all but the semiconductor's middle in r²SCAN (PAW, 480 eV). A barrier joins r²SCAN's Fermi level to the bulk's HSE06 band edges through the electrostatic potential in that middle, with spin–orbit coupling in the valence edge. It is the named face's, and the interface energy is the mean of that face's and the opposite one's. The interface energy is against the bulk semiconductor and the strained contact, whose strain energy is the learned potential's, at the chemical potentials given, which are in the middle of any range that is left free, and against the pure element for any added atoms. That with no reservoir has each cell at the potentials that favour it least, of those that the two crystals allow. A relaxation has settled once its forces are under 0.12 eV/Å and the next step promises under 0.03 eV, or once they are under 0.35 eV/Å and two steps have gained under 0.03 eV.", "check_against_measurements": {"summary": "This method failed its comparison with measurements on such contacts. Against 8 published barriers of cleanly laid or reacted contacts on bare 6H-SiC, it was 0.39 eV off (root mean square), and 0.18 eV too high on average. Seven more, on oxygen-covered 3C-SiC, were 0.71 eV too low. Over all 15, the difference between two contacts was 0.51 eV off, which is worse than the 0.41 eV of predicting none, and had the right sign in only 12 of 23 pairs that differ by 0.2 eV or more. Most compounds, and interface energies, are unchecked. The calculated gaps are 0.11 to 0.14 eV under the measured ones in Hara's thesis (Kyoto University). So these values are this method's, and aren't known to be a real contact's.", "properties": {}}, "notes": ["with one cell, the barrier is that of the arrangement found, and another search could give a different one", "on this polar face the barrier is rough, as the potential's slope in the semiconductor's middle is followed in a straight line to the face", "every interface is clean and at 0 K; the search lets the outer 3 to 4 Å of each crystal mix, which for a reactive metal can take up most or all of the contact, as that may be only 11 Å thick", "the search is short and can miss the lowest arrangement, and the barriers have no image lowering or band bending", "the k-mesh is shifted to leave out the zone's centre, so states at a band's very edge aren't sampled; a negative barrier means that the Fermi level lies in the band, and its size is rough", "VASP supplied the band edges' small steps from the k-mesh to the true extrema, and the spin–orbit shift", "the search could add or remove outer atoms, so the element that meets the contact needn't be the one that usually ends this face"], "electron_barrier_eV": 0.95, "hole_barrier_eV": 1.96, "hse06_band_gap_eV": 2.91, "interface_energy_J_per_m2": 2.58, "interface_energy_with_no_reservoir_J_per_m2": 2.96, "values_are": "means over the cells", "cells_without_a_result": 0, "barrier_standard_error_eV": 0.27, "barrier_standard_error_is": "from the 0.27 eV by which such a contact's cells usually scatter", "chemical_potentials_against_the_elements_eV": {"Si": -0.36, "C": -0.36, "V": -0.65, "Co": -0.65}, "cells": [{"contact_face": "(001)", "contact_strains_percent": [3.8, 1.0], "area_angstrom2": 65.6, "formula": "C72Co25Si104V24", "electron_barrier_eV": 0.95, "hole_barrier_eV": 1.96, "interface_energy_J_per_m2": 2.58, "rough_electron_barrier_at_the_opposite_face_eV": 1.08, "k_mesh": [4, 4, 1], "largest_force_eV_per_angstrom": 0.264, "relaxation_settled": true, "thickest_mixed_layer_angstrom": 0.0, "contact_atoms": 73, "contact_atoms_over_3.6_angstrom_from_the_semiconductors": 49, "structure_from_the_learned_potential": {"lattice_angstrom": [[6.153, 0.0, 0.0], [0.0, 10.658, 0.0], [2.369, 0.981, 38.25]], "species": ["Co", "Co", "Co", "Si", "Si", "Si", "V", "V", "V", "V", "Si", "V", "V", "Si", "Si", "Co", "Co", "Co", "Si", "Si", "Si", "Si", "Si", "Si", "Si", "Si", "C", "C", "C", "C", "C", "C", "C", "C", "Si", "Si", "Si", "Si", "Si", "Si", "Si", "Si", "C", "C", "C", "C", "C", "C", "C", "C", "Si", "Si", "Si", "Si", "Si", "Si", "Si", "Si", "C", "C", "C", "C", "C", "C", "C", "C", "Si", "Si", "Si", "Si", "Si", "Si", "Si", "Si", "C", "C", "C", "C", "C", "C", "C", "C", "Si", "Si", "Si", "Si", "Si", "Si", "Si", "Si", "C", "C", "C", "C", "C", "C", "C", "C", "Si", "Si", "Si", "Si", "Si", "Si", "Si", "Si", "C", "C", "C", "C", "C", "C", "C", "C", "Si", "Si", "Si", "Si", "Si", "Si", "Si", "Si", "C", "C", "C", "C", "C", "C", "C", "C", "Si", "Si", "Si", "Si", "Si", "Si", "Si", "Si", "C", "C", "C", "C", "C", "C", "C", "C", "Si", "Si", "Si", "Si", "Si", "Si", "Si", "Si", "C", "C", "C", "C", "C", "C", "C", "C", "Si", "Si", "Si", "Si", "Si", "Si", "Si", "Si", "Co", "Co", "Co", "Co", "Si", "Si", "V", "Si", "V", "V", "V", "V", "V", "Si", "Si", "Si", "Co", "Co", "Co", "Co", "Co", "Co", "Si", "Si", "Si", "V", "V", "V", "V", "V", "V", "Si", "Si", "Si", "Co", "Co", "Co", "Co", "Co", "Co", "Si", "Si", "Si", "V", "V", "V", "V", "V", "V", "Si", "Si", "Si", "Co", "Co", "Co"], "cartesian_positions_angstrom": [[1.627, 3.55, -16.196], [1.543, 7.102, -16.095], [1.542, -0.003, -16.089], [3.793, 10.639, -15.697], [3.792, 7.12, -15.698], [3.867, 3.55, -15.644], [5.619, 8.881, -15.502], [5.629, 1.719, -15.438], [5.63, 5.379, -15.442], [2.346, 8.881, -14.488], [0.729, 3.551, -14.238], [2.695, 1.773, -14.233], [2.693, 5.321, -14.235], [0.679, 7.045, -13.978], [0.679, 0.064, -13.962], [4.607, 7.549, -13.622], [4.605, 10.211, -13.617], [4.648, 3.54, -13.432], [6.097, 8.877, -12.495], [4.784, 5.738, -12.376], [4.755, 1.354, -12.358], [3.329, 8.873, -12.323], [2.766, 3.56, -12.261], [1.343, 5.61, -12.168], [1.365, 1.489, -12.15], [0.053, 3.542, -11.92], [0.035, 8.875, -10.545], [3.119, 8.874, -10.461], [4.623, 6.129, -10.458], [4.626, 0.975, -10.423], [1.546, 6.177, -10.385], [1.541, 0.919, -10.361], [3.017, 3.561, -10.338], [6.116, 3.552, -10.114], [4.652, 9.806, -9.871], [1.56, 9.768, -9.86], [6.147, 7.085, -9.849], [3.101, 7.071, -9.847], [3.08, 1.791, -9.737], [4.561, 4.435, -9.677], [6.144, 1.767, -9.653], [1.524, 4.442, -9.624], [4.632, 9.777, -7.951], [1.545, 9.759, -7.944], [6.146, 7.107, -7.936], [3.084, 7.099, -7.931], [3.079, 1.78, -7.856], [4.584, 4.447, -7.811], [-0.001, 1.76, -7.8], [1.537, 4.45, -7.782], [1.541, 7.987, -7.29], [4.615, 8.0, -7.29], [3.084, 10.646, -7.273], [0.01, 10.634, -7.247], [6.136, 5.344, -7.218], [4.609, 2.662, -7.195], [3.069, 5.349, -7.196], [1.541, 2.658, -7.191], [0.003, -0.014, -5.353], [3.079, -0.008, -5.367], [1.54, 2.662, -5.317], [-0.007, 5.339, -5.334], [4.612, 2.664, -5.319], [3.073, 5.34, -5.32], [1.538, 7.991, -5.379], [4.613, 7.995, -5.378], [4.616, 9.764, -4.727], [1.541, 9.762, -4.728], [6.153, 1.767, -4.714], [4.612, 4.446, -4.709], [3.077, 1.767, -4.712], [1.534, 4.447, -4.711], [6.151, 7.114, -4.726], [3.076, 7.115, -4.723], [4.615, 9.77, -2.831], [1.538, 9.77, -2.831], [6.153, 1.776, -2.831], [4.615, 4.441, -2.831], [3.077, 1.776, -2.831], [1.538, 4.441, -2.831], [6.153, 7.105, -2.831], [3.077, 7.105, -2.831], [3.077, 8.882, -2.204], [6.153, 8.882, -2.204], [4.615, 0.888, -2.204], [3.077, 3.553, -2.204], [1.538, 0.888, -2.204], [6.153, 3.553, -2.204], [4.615, 6.217, -2.204], [1.538, 6.217, -2.204], [3.077, 8.882, -0.317], [6.153, 8.882, -0.317], [4.615, 0.888, -0.317], [3.077, 3.553, -0.317], [1.538, 0.888, -0.317], [6.153, 3.553, -0.317], [4.615, 6.217, -0.317], [1.538, 6.217, -0.317], [0.0, 0.0, 0.314], [3.077, 0.0, 0.314], [1.538, 2.664, 0.314], [0.0, 5.329, 0.314], [4.615, 2.664, 0.314], [3.077, 5.329, 0.314], [1.538, 7.993, 0.314], [4.615, 7.993, 0.314], [0.0, 0.0, 2.206], [3.077, 0.0, 2.206], [1.538, 2.664, 2.206], [0.0, 5.329, 2.206], [4.615, 2.664, 2.206], [3.077, 5.329, 2.206], [1.538, 7.993, 2.206], [4.615, 7.993, 2.206], [3.077, 8.882, 2.831], [6.153, 8.882, 2.831], [4.615, 0.888, 2.831], [3.077, 3.553, 2.831], [1.538, 0.888, 2.831], [6.153, 3.553, 2.831], [4.615, 6.217, 2.831], [1.538, 6.217, 2.831], [3.075, 8.881, 4.72], [6.151, 8.88, 4.722], [4.618, 0.891, 4.729], [3.076, 3.551, 4.726], [1.54, 0.891, 4.719], [6.155, 3.558, 4.726], [4.613, 6.217, 4.717], [1.539, 6.215, 4.729], [4.612, 9.769, 5.339], [1.537, 9.774, 5.335], [6.161, 1.785, 5.349], [4.611, 4.443, 5.347], [3.075, 1.775, 5.352], [1.542, 4.438, 5.36], [6.147, 7.101, 5.34], [3.081, 7.104, 5.342], [1.533, 9.776, 7.226], [4.604, 4.446, 7.238], [6.141, 7.096, 7.234], [3.084, 7.11, 7.24], [4.606, 9.77, 7.236], [0.017, 1.792, 7.247], [3.077, 1.769, 7.254], [1.551, 4.435, 7.266], [1.53, 7.989, 7.808], [6.138, 0.015, 7.833], [4.617, 2.672, 7.86], [3.075, 10.653, 7.866], [6.148, 5.308, 7.865], [4.618, 8.005, 7.869], [3.082, 5.339, 7.893], [1.559, 2.664, 7.914], [1.518, 7.995, 9.66], [4.613, 2.672, 9.718], [6.108, 0.026, 9.717], [6.142, 5.287, 9.753], [3.07, 10.636, 9.78], [3.103, 5.352, 9.8], [4.633, 8.019, 9.828], [1.56, 2.642, 9.897], [1.47, 9.774, 10.238], [6.149, 7.055, 10.324], [3.076, 7.164, 10.347], [6.086, 1.775, 10.417], [1.547, 4.467, 10.428], [3.161, 1.731, 10.454], [4.632, 9.804, 10.496], [4.615, 4.405, 10.517], [1.468, 8.009, 11.742], [2.751, 5.672, 11.993], [2.854, 10.294, 11.971], [2.478, 3.071, 12.173], [0.283, 2.757, 12.626], [0.537, 9.907, 12.626], [4.665, 8.088, 12.648], [0.464, 6.225, 12.658], [4.766, 0.946, 12.906], [4.753, 4.535, 13.056], [1.606, 1.042, 13.968], [1.602, 4.474, 14.0], [1.594, 8.092, 14.064], [3.412, 6.305, 14.152], [3.432, 9.867, 14.143], [3.438, 2.736, 14.224], [5.689, 9.843, 14.624], [5.672, 6.334, 14.667], [5.667, 2.751, 14.71], [3.948, 4.54, 15.478], [3.951, 8.087, 15.385], [3.97, 0.951, 15.444], [0.043, 4.549, 15.928], [0.038, 8.095, 15.95], [0.062, 0.958, 15.907], [1.861, 2.757, 16.202], [1.872, 6.295, 16.181], [1.883, 9.884, 16.171], [4.932, 2.752, 17.249], [4.927, 6.313, 17.258], [4.927, 9.865, 17.237], [3.13, 4.534, 17.572], [3.136, 8.085, 17.519], [3.14, 0.982, 17.558], [0.871, 4.531, 18.009], [0.882, 8.079, 17.999], [0.877, 0.984, 17.991], [2.589, 2.754, 18.791], [2.59, 6.317, 18.783], [2.597, 9.854, 18.771], [0.332, 2.755, 19.231], [0.333, 6.31, 19.234], [0.332, 9.862, 19.197], [4.69, 4.534, 19.538], [4.68, 8.08, 19.533], [4.689, 0.986, 19.548], [1.6, 4.532, 20.598], [1.592, 8.096, 20.588], [1.593, 0.967, 20.585], [3.401, 2.744, 20.875], [3.401, 6.32, 20.869], [3.415, 9.86, 20.856], [5.661, 2.76, 21.325], [5.66, 6.301, 21.325], [5.638, 9.861, 21.273]]}, "structure_relaxed_in_r2scan": {"lattice_angstrom": [[6.153, 0.0, 0.0], [0.0, 10.658, 0.0], [2.404, 0.906, 38.321]], "species": ["Co", "Co", "Co", "Si", "Si", "Si", "V", "V", "V", "V", "Si", "V", "V", "Si", "Si", "Co", "Co", "Co", "Si", "Si", "Si", "Si", "Si", "Si", "Si", "Si", "C", "C", "C", "C", "C", "C", "C", "C", "Si", "Si", "Si", "Si", "Si", "Si", "Si", "Si", "C", "C", "C", "C", "C", "C", "C", "C", "Si", "Si", "Si", "Si", "Si", "Si", "Si", "Si", "C", "C", "C", "C", "C", "C", "C", "C", "Si", "Si", "Si", "Si", "Si", "Si", "Si", "Si", "C", "C", "C", "C", "C", "C", "C", "C", "Si", "Si", "Si", "Si", "Si", "Si", "Si", "Si", "C", "C", "C", "C", "C", "C", "C", "C", "Si", "Si", "Si", "Si", "Si", "Si", "Si", "Si", "C", "C", "C", "C", "C", "C", "C", "C", "Si", "Si", "Si", "Si", "Si", "Si", "Si", "Si", "C", "C", "C", "C", "C", "C", "C", "C", "Si", "Si", "Si", "Si", "Si", "Si", "Si", "Si", "C", "C", "C", "C", "C", "C", "C", "C", "Si", "Si", "Si", "Si", "Si", "Si", "Si", "Si", "C", "C", "C", "C", "C", "C", "C", "C", "Si", "Si", "Si", "Si", "Si", "Si", "Si", "Si", "Co", "Co", "Co", "Co", "Si", "Si", "V", "Si", "V", "V", "V", "V", "V", "Si", "Si", "Si", "Co", "Co", "Co", "Co", "Co", "Co", "Si", "Si", "Si", "V", "V", "V", "V", "V", "V", "Si", "Si", "Si", "Co", "Co", "Co", "Co", "Co", "Co", "Si", "Si", "Si", "V", "V", "V", "V", "V", "V", "Si", "Si", "Si", "Co", "Co", "Co"], "cartesian_positions_angstrom": [[1.65, 3.554, -16.208], [1.545, 7.099, -16.096], [1.546, 0.008, -16.088], [3.79, 10.639, -15.681], [3.788, 7.127, -15.687], [3.881, 3.554, -15.688], [5.613, 8.882, -15.497], [5.635, 1.716, -15.451], [5.635, 5.389, -15.451], [2.3, 8.882, -14.445], [0.714, 3.553, -14.28], [2.678, 1.835, -14.214], [2.671, 5.281, -14.23], [0.675, 7.027, -14.002], [0.673, 0.08, -13.99], [4.629, 7.554, -13.627], [4.629, 10.203, -13.616], [4.653, 3.55, -13.465], [6.118, 8.875, -12.489], [4.802, 5.755, -12.369], [4.788, 1.338, -12.348], [3.371, 8.87, -12.32], [2.787, 3.569, -12.266], [1.323, 5.612, -12.167], [1.34, 1.481, -12.146], [0.034, 3.54, -11.94], [0.042, 8.87, -10.537], [3.126, 8.869, -10.463], [4.622, 6.123, -10.449], [4.625, 0.968, -10.421], [1.544, 6.174, -10.387], [1.538, 0.913, -10.364], [3.015, 3.556, -10.347], [6.11, 3.548, -10.126], [4.656, 9.801, -9.87], [1.565, 9.762, -9.864], [6.147, 7.082, -9.846], [3.103, 7.068, -9.849], [3.08, 1.787, -9.742], [4.559, 4.431, -9.677], [6.14, 1.767, -9.655], [1.519, 4.437, -9.636], [4.635, 9.776, -7.943], [1.549, 9.762, -7.94], [6.148, 7.106, -7.929], [3.085, 7.099, -7.926], [3.079, 1.781, -7.856], [4.583, 4.444, -7.809], [0.001, 1.762, -7.8], [1.537, 4.449, -7.789], [1.543, 7.991, -7.292], [4.616, 8.0, -7.289], [3.086, 10.649, -7.276], [0.013, 10.637, -7.248], [6.136, 5.342, -7.225], [4.609, 2.662, -7.2], [3.07, 5.35, -7.201], [1.542, 2.66, -7.198], [0.005, -0.012, -5.351], [3.081, -0.005, -5.367], [1.541, 2.666, -5.32], [-0.007, 5.339, -5.336], [4.613, 2.666, -5.321], [3.073, 5.343, -5.322], [1.539, 7.993, -5.377], [4.615, 7.997, -5.375], [4.617, 9.765, -4.728], [1.543, 9.763, -4.729], [6.154, 1.769, -4.715], [4.611, 4.447, -4.71], [3.078, 1.77, -4.714], [1.535, 4.448, -4.712], [6.152, 7.113, -4.728], [3.076, 7.115, -4.724], [4.615, 9.77, -2.831], [1.538, 9.77, -2.831], [6.153, 1.776, -2.831], [4.615, 4.441, -2.831], [3.077, 1.776, -2.831], [1.538, 4.441, -2.831], [6.153, 7.105, -2.831], [3.077, 7.105, -2.831], [3.077, 8.882, -2.204], [6.153, 8.882, -2.204], [4.615, 0.888, -2.204], [3.077, 3.553, -2.204], [1.538, 0.888, -2.204], [6.153, 3.553, -2.204], [4.615, 6.217, -2.204], [1.538, 6.217, -2.204], [3.077, 8.882, -0.317], [6.153, 8.882, -0.317], [4.615, 0.888, -0.317], [3.077, 3.553, -0.317], [1.538, 0.888, -0.317], [6.153, 3.553, -0.317], [4.615, 6.217, -0.317], [1.538, 6.217, -0.317], [0.0, 0.0, 0.314], [3.077, 0.0, 0.314], [1.538, 2.664, 0.314], [0.0, 5.329, 0.314], [4.615, 2.664, 0.314], [3.077, 5.329, 0.314], [1.538, 7.993, 0.314], [4.615, 7.993, 0.314], [0.0, 0.0, 2.206], [3.077, 0.0, 2.206], [1.538, 2.664, 2.206], [0.0, 5.329, 2.206], [4.615, 2.664, 2.206], [3.077, 5.329, 2.206], [1.538, 7.993, 2.206], [4.615, 7.993, 2.206], [3.077, 8.882, 2.831], [6.153, 8.882, 2.831], [4.615, 0.888, 2.831], [3.077, 3.553, 2.831], [1.538, 0.888, 2.831], [6.153, 3.553, 2.831], [4.615, 6.217, 2.831], [1.538, 6.217, 2.831], [3.07, 8.891, 4.722], [6.146, 8.894, 4.722], [4.608, 0.897, 4.72], [3.072, 3.561, 4.718], [1.531, 0.9, 4.714], [6.148, 3.567, 4.72], [4.609, 6.228, 4.715], [1.534, 6.231, 4.724], [4.605, 9.782, 5.349], [1.532, 9.789, 5.343], [6.145, 1.793, 5.342], [4.606, 4.456, 5.348], [3.068, 1.787, 5.348], [1.537, 4.456, 5.349], [6.141, 7.119, 5.346], [3.076, 7.117, 5.35], [1.524, 9.801, 7.232], [4.6, 4.47, 7.232], [6.136, 7.127, 7.237], [3.075, 7.13, 7.248], [4.596, 9.792, 7.251], [-0.017, 1.806, 7.221], [3.062, 1.794, 7.237], [1.538, 4.471, 7.234], [1.524, 8.019, 7.83], [6.128, 0.042, 7.856], [4.596, 2.701, 7.867], [3.061, 10.686, 7.882], [6.144, 5.34, 7.872], [4.608, 8.027, 7.884], [3.074, 5.354, 7.899], [1.522, 2.696, 7.856], [1.516, 8.039, 9.68], [4.585, 2.717, 9.729], [6.109, 0.069, 9.758], [6.149, 5.341, 9.75], [3.053, 10.707, 9.788], [3.108, 5.372, 9.801], [4.62, 8.055, 9.845], [1.51, 2.715, 9.746], [1.479, 9.818, 10.282], [6.151, 7.104, 10.337], [3.065, 7.169, 10.361], [6.097, 1.858, 10.368], [1.543, 4.483, 10.417], [3.071, 1.844, 10.424], [4.613, 9.844, 10.513], [4.641, 4.451, 10.568], [1.499, 8.055, 11.775], [2.715, 5.633, 12.02], [2.924, 10.458, 11.976], [2.625, 2.488, 12.504], [0.348, 2.64, 12.6], [0.509, 9.887, 12.675], [4.702, 8.032, 12.682], [0.469, 6.16, 12.614], [4.755, 0.886, 13.029], [4.842, 4.448, 13.089], [1.678, 0.999, 14.019], [1.695, 4.352, 13.891], [1.569, 7.976, 14.064], [3.458, 6.223, 14.142], [3.434, 9.759, 14.169], [3.548, 2.696, 14.44], [5.707, 9.739, 14.689], [5.735, 6.277, 14.673], [5.772, 2.65, 14.747], [4.012, 4.531, 15.54], [3.969, 7.993, 15.405], [4.017, 0.832, 15.508], [0.13, 4.48, 15.911], [0.071, 8.005, 16.001], [0.112, 0.854, 15.965], [1.884, 2.658, 16.308], [1.935, 6.231, 16.224], [1.93, 9.766, 16.242], [4.985, 2.697, 17.268], [4.982, 6.21, 17.288], [4.97, 9.777, 17.288], [3.171, 4.461, 17.626], [3.192, 7.997, 17.572], [3.194, 0.895, 17.625], [0.913, 4.463, 18.038], [0.929, 8.003, 18.047], [0.924, 0.902, 18.05], [2.628, 2.678, 18.851], [2.633, 6.242, 18.843], [2.639, 9.768, 18.837], [0.364, 2.684, 19.276], [0.369, 6.237, 19.286], [0.368, 9.78, 19.258], [4.73, 4.463, 19.586], [4.717, 8.007, 19.598], [4.731, 0.907, 19.615], [1.655, 4.46, 20.634], [1.637, 8.024, 20.639], [1.636, 0.892, 20.636], [3.447, 2.675, 20.932], [3.443, 6.243, 20.929], [3.467, 9.788, 20.926], [5.718, 2.676, 21.4], [5.713, 6.243, 21.399], [5.7, 9.79, 21.354]]}}], "notes_on_the_results": {"notes": ["the search could add or remove atoms at the chemical potentials given, as if from a reservoir, and the interface energy includes what that gained; had the two crystals been their only source, with pure elements left over, the same cells would give 2.96 J/m², or less if those elements reacted in turn"]}, "run_times": ["structure search with the learned potential PET-MAD (225 atoms): 1,334 s on 16 vCPUs (AMD EPYC).", "r²SCAN relaxation in our DFT code (225 atoms): 312 s on 16 vCPUs (AMD EPYC).", "r²SCAN single point in our DFT code (225 atoms): 1,429 s on 16 vCPUs (AMD EPYC)."]}